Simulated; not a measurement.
{"formula": "Mg2HgSe3", "space_group": "Cc", "property": "band gap under pressure", "method": {"name": "r²SCAN+rVV10, from cells of slightly less and more volume with the shape and atoms relaxed, at 0 K", "program": "dft", "known_error": "In our tests of r²SCAN on nine mostly stiff crystals without moments, the gap's dE/d ln V was on average 1.0 eV from the measured one and its dE/dP 7 meV per GPa, though a soft crystal's error per GPa can be many times that."}, "notes": ["The slopes leave out spin–orbit coupling, which can change them.", "The remaining notes are on the crystal's structure and ground state.", "The gap in r²SCAN+rVV10 is typically 20 to 30% too narrow, by our tests."], "values": {"gap_slope_with_pressure_meV_per_GPa": 63.5, "gap_slope_with_log_volume_eV": -3.25, "least_direct_gap_slope_with_log_volume_eV": -3.25, "hydrostatic_bulk_modulus_GPa": 51.2}, "structure": {"cell": {"a": 7.337, "b": 12.709, "c": 7.361, "beta": 109.6}, "sites": [["Mg", "4a", 0, 0.0821, 0], ["Mg", "4a", 0.0043, 0.2491, 0.5003], ["Hg", "4a", 0.0036, 0.4137, -0.0001], ["Se", "4a", 0.3707, 0.0876, 0.116], ["Se", "4a", 0.3745, 0.2571, 0.6309], ["Se", "4a", 0.3896, 0.4161, 0.1309]], "relaxed_in": "r²SCAN+rVV10", "starting_structure": "a calculated one from the Alexandria database"}, "ground_state": {"method": "r²SCAN+rVV10", "program": "dft", "energy_above_hull_meV_per_atom": 33, "band_gap_eV": 1.73, "band_gap_with_spin_orbit_eV": 1.63, "magnetic_order": "none"}, "notes_on_the_results": {"notes": ["With 2% less and more volume (steps of 0.02 in ln V), and the shape and atoms relaxed, the pressure changes by +1.07 and −0.98 GPa, which is a bulk modulus of 51.2 GPa. Each 1% of volume changes a by 0.33%, b by 0.35% and c by 0.32%, and the angles too.", "The r²SCAN+rVV10 gap changes by +66 meV when squeezed and by −64 meV when stretched, so dE/d ln V is −3.25 eV and dE/dP is 63.5 meV per GPa.", "The gap stays direct, so the least direct gap has nearly the same slope."]}, "run_times": {"this_property": ["r²SCAN+rVV10 relaxation in a fixed cell, 7 runs (12 atoms, 5×5×5 k-mesh): from 18 s (2 steps) to 49 s (5 steps) on 16 vCPUs (AMD EPYC), summing to 3.8 min.", "r²SCAN+rVV10 single point with band energies (12 atoms, 32 k-points, bands at 56 k-points): 17 s on 16 vCPUs (AMD EPYC).", "r²SCAN+rVV10 single point with band energies, 2 runs (12 atoms, 3×3×3 k-mesh, bands at 24 k-points): 24 to 25 s each on 4 vCPUs (AMD EPYC).", "Together these used 69 vCPU-minutes."]}}